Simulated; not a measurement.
{"formula": "Ba(N3)Br", "space_group": "P2_1/m", "property": "orbital make-up of the electronic states", "method": {"name": "r²SCAN, with Löwdin's projections of the states", "program": "our DFT code", "known_error": "In our tests on 61 crystals, our DFT code and VASP agreed within 0.05 eV on a centre and 1 point on a share nine times in ten, but another choice of orbitals often changes a share by 10 to 60% of itself, and typically moves a centre by 0.1 eV, or by 0.3 for an early metal's d and 0.7 for a metal's p."}, "notes": ["Our DFT code projects the states on free atoms' orbitals, made orthogonal by Löwdin's method, and our own script averages over energy, so counts and shares are approximate.", "A shell's centre is the mean energy of the middle 80% of its filled states, over all its element's atoms, and its marks are the means around their 10% and 90% points. Its count includes its share of the bonds, so a formally empty shell has one too.", "What a shell has below the lowest energy that is counted, as in the 2s bands of N, O and F, is left out, so its count can be short.", "Energies are from the valence-band top, and states are counted down to −12 eV, or −17 for Ba 5p. A shell may have gaps between its marks, so its centre is a mean and needn't be a level. Weight in a distant band can pull a mark far out, and the centre too.", "The shares of the highest filled and the lowest empty state are means over any states that are degenerate with them. Those within 0.3 eV can differ, since a flatter band nearby can outweigh that state.", "The rest of the states lies in shells that aren't named, such as most elements' outer s, or in no orbital, as between the atoms. Most metals' empty p shells aren't projected on, so their neighbours' counts and shares take in part of that weight.", "The empty d shell of Ba is projected on for the shares, and not for the counts.", "The d shell of Ba is wide enough to take in part of the neighbours' states, so its weight in the filled states can be too high.", "These states are calculated without spin–orbit coupling, which would split Ba 5p and Br 4p.", "The remaining notes are on the crystal's structure and ground state.", "r²SCAN makes azides too stable beside N₂. So an azide can seem stable though the real one would release energy by giving off N₂.", "The gap in r²SCAN is typically 20 to 30% too narrow, by our tests."], "values": {"filled_shells": {"Ba 5p": {"electrons_per_atom": 6.0, "centre_eV": -11.12, "lower_mark_eV": -11.3, "upper_mark_eV": -10.5}, "N 2p": {"electrons_per_atom": 3.3, "centre_eV": -4.02, "lower_mark_eV": -6.8, "upper_mark_eV": -0.2}, "Br 4p": {"electrons_per_atom": 5.8, "centre_eV": -1.04, "lower_mark_eV": -1.8, "upper_mark_eV": -0.2}}, "shares_within_0.3_eV_of_the_valence_band_top_percent": {"N 2p": 61, "Br 4p": 35, "Ba 5d": 2, "the rest": 2}, "shares_within_0.3_eV_of_the_conduction_band_bottom_percent": {"N 2p": 47, "Ba 5d": 45, "Br 4p": 1, "the rest": 7}, "shares_of_the_highest_filled_state_percent": {"Br 4p": 91, "N 2p": 4, "Ba 5d": 3, "the rest": 2}, "shares_of_the_lowest_empty_state_percent": {"Ba 5d": 49, "N 2p": 41, "the rest": 10}}, "structure": {"cell": {"a": 5.712, "b": 4.57, "c": 8.107, "beta": 101}, "sites": [["Ba", "2e", 0.1812, 0.25, 0.2503], ["N", "2e", 0.1438, 0.25, 0.8825], ["N", "2e", 0.3472, 0.25, 0.8713], ["N", "2e", 0.5482, 0.25, 0.8618], ["Br", "2e", 0.7361, 0.25, 0.4457]], "relaxed_in": "r²SCAN", "starting_structure": "a calculated one, made by putting other elements into a structure from the Materials Project or the Crystallography Open Database and relaxing it with the learned potential PET-OMat"}, "ground_state": {"method": "r²SCAN", "program": "our DFT code", "energy_above_hull_meV_per_atom": 30, "magnetic_order": "none"}, "notes_on_the_results": {"notes": ["The highest energy at which Ba 5p holds most of the states is −10.80 eV, and the next band begins 3.85 eV above that."]}, "run_times": {"this_property": ["Our DFT code, r²SCAN single point with density of states, 2 runs (10 atoms, 120 k-points, 840-point k-mesh for the density of states): 19 to 21 s each on 16 vCPUs (Intel Xeon).", "Of these, the runs added for the analysis of the shells (methods run: r²SCAN) used 5.1 vCPU-minutes.", "Of these, the runs added for the analysis of the band edges (methods run: r²SCAN) used 5.6 vCPU-minutes.", "A calculation may also rest on runs that weren't added for it."]}}